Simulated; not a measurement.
{"step": "CH3CH* → CH3* + CH*", "face": "NiSi(010)", "about": "Part of a network of reactions for the thermal atomic layer deposition of NiSi on itself. The slab was cut from the crystal at rev-vdW-DF2's lattice (a = 5.156, b = 3.364, c = 5.600 Å), and is 6.7 Å thick, with its lowest 40% of atoms held and Ni and Si outermost. In rev-vdW-DF2 its surface energy is 16% above that of the lowest face that was tried, (111), at chemical potentials midway between those of the film's equilibria with its two neighbouring solids. In rev-vdW-DF2's tests of this slab with Cl, CO and an adatom, a finer k-mesh than the energies' moved an energy of adsorption by up to 0.01 eV (0.9%), a wider cell (where the site was the same) by 0.05 eV (3.9%), and more held layers by 0.03 eV (2.3%), where the percentages are of those energies' mean size. Large adsorbates in the wide cell also shift the top atoms sideways, by up to 0.5 Å, which those tests don't cover. ", "method": "Plane-wave PAW DFT in our DFT code. rev-vdW-DF2 made the structures and vibrations, from starts that learned potentials proposed, and r²SCAN+rVV10, optB88-vdW and RPBE are single points on those structures. optB88-vdW is close kin to rev-vdW-DF2, so their agreement shows little, and RPBE has no dispersion, so it binds large fragments too weakly. A star marks what is adsorbed. Each fragment is alone in its cell on a clean face, where a film that grows is crowded and rough. Energies are electronic, with no zero-point energy unless they say so. The slab is Ni40Si40, with its lowest 32 atoms held, in a cell of 1.16 nm² by 22.5 Å, with a dipole correction. Its k-mesh is 2×2 shifted for structures and 3×3 shifted for energies, which are extrapolated from a Gaussian smearing of 0.2 eV. Each energy had a search for lower electronic states. rev-vdW-DF2's also tested for a magnet, and the other methods have spin only where it found one. Wavenumbers are with the slab held still, so by the reduced mass the stretch of a bond to one of its atoms is too low, by up to about half where that atom is much the lighter. Reactants and products are each at their lowest found, and apart, from runs that aren't among those timed here. Atoms count as bonded within 1.22 times the sum of their covalent radii plus 0.1 Å, and hollows of different stacking aren't told apart.", "search": "The learned potential PET-MAD began 18 scans and 40 guesses with the bonds half made, and refined the lowest, which it also tried at 24 other places. Another learned potential climbed from 32 copies of the lowest tops. DFT tried 3 of the lowest paths, and a lower one may exist. Moves between sites and conformers are taken to be faster than the step. One calculator jumped between all these structures, which is the likely cause of any warning on its trajectory's energy.", "known_errors": ["Against 15 barriers of small molecules on Ru, Rh, Ir and NiAl, derived from measurements (three are those of functionals that match molecular beams, one of them RPBE), the mean absolute error was 0.41 eV (46% of the mean size) in rev-vdW-DF2, 0.50 (55%) in r²SCAN+rVV10, 0.35 (39%) in optB88-vdW and 0.16 (18%) in RPBE. On average rev-vdW-DF2 put the 7 from the gas 0.56 eV (77%) too low, the 5 splittings on the surface 0.29 eV (31%) too low and the 3 recombinations 0.28 eV (22%) too high. In rev-vdW-DF2, 29 differences between them of over 0.2 eV (0.87 on average) were 58% off, and 86% had the right sign. So rev-vdW-DF2 missed our pass mark (0.2 eV and 25%, with differences under 50% off and 85% right in sign). RPBE met it. Trends between faces are barely tested. No measured case had a halogen, a precursor or a large ligand, or was on Mo or a silicide.", "A random 162 steps were searched again on PET-MAD alone, about three times as hard and from another seed. In rev-vdW-DF2 its top was over 0.1 eV lower (about 14% of a typical barrier) in 24, and that much higher in 11. Only 10 of the lower ones were converged saddles that lead to the products, and those were at most 0.5 eV lower.", "As a test of the program alone, VASP made r²SCAN+rVV10 single points on the same structures for 1099 steps of smaller fragments without spin. Its barriers differed from our DFT code's by a mean 0.004 eV (0.6% of their mean size), and by at most 0.03."], "outcome": "The top is a saddle that was converged on DFT's forces, with a negative curvature along its mode. DFT relaxations from its two sides gave the structures before and after it. Those could stop at 0.05 eV/Å, so either may be a shelf and no true minimum.", "top_above_the_reactants_eV": {"rev-vdW-DF2": 1.69, "r²SCAN+rVV10": 1.74, "optB88-vdW": 1.72, "RPBE": 1.76, "range": "0.07 eV, 4% of their mean size (0.05 eV without RPBE)"}, "reaction_energy_eV": {"rev-vdW-DF2": -0.12, "r²SCAN+rVV10": -0.27, "optB88-vdW": -0.11, "RPBE": -0.04, "range": "0.23 eV, 170% of their mean size (0.16 eV without RPBE)", "signs": "agree"}, "rates": {"about": "By transition-state theory, at kT/h over the highest in free energy of the top and the two sides, with no tunnelling, diffusion or count of equivalent paths. Where two fragments meet, a constant is per site, and is to be multiplied by both coverages. The adsorbate's atoms vibrate harmonically on a rigid slab, with imaginary modes and those under 50 cm⁻¹ raised to that, which understates the entropy of what is loosely bound.", "°C": [200, 300, 400], "forward": {"rev-vdW-DF2_zero_point_change_to_the_top_eV": -0.09, "rev-vdW-DF2_prefactor_over_the_top_at_300_°C_per_s": "5.6e+12", "log10_rate_constant_per_s": {"rev-vdW-DF2": [-4.4, -1.4, 0.8], "r²SCAN+rVV10": [-4.9, -1.8, 0.5], "optB88-vdW": [-4.7, -1.6, 0.6], "RPBE": [-5.2, -2.0, 0.2], "range": [0.8, 0.6, 0.6], "range_without_RPBE": [0.5, 0.4, 0.3]}}, "backward": {"rev-vdW-DF2_zero_point_change_to_the_top_eV": 0.0, "rev-vdW-DF2_prefactor_over_the_top_at_300_°C_per_s": "4.6e+12", "log10_rate_constant_per_s": {"rev-vdW-DF2": [-6.6, -3.2, -0.8], "r²SCAN+rVV10": [-8.7, -5.0, -2.3], "optB88-vdW": [-6.8, -3.4, -1.0], "RPBE": [-6.6, -3.2, -0.8], "range": [2.1, 1.8, 1.5], "range_without_RPBE": [2.1, 1.8, 1.5]}}}, "in_rev-vdW-DF2": {"apart": {"CH3CH*": "C to 2 Si", "CH3*": "C to 1 Si", "CH*": "C to 1 Ni and 2 Si"}, "along_the_path": {"before": {"eV_against_the_top_on_the_structures_mesh": -0.96, "parting_C1–C3_Å": 1.53, "bonded": "C to 2 Ni and 1 Si"}, "top": {"eV_against_the_top_on_the_structures_mesh": 0.0, "parting_C1–C3_Å": 2.14, "bonded": "C to 2 Ni and 1 Si; C to 1 Ni"}, "after": {"eV_against_the_top_on_the_structures_mesh": -0.23, "parting_C1–C3_Å": 3.03, "bonded": "C to 2 Ni and 1 Si; C to 2 Ni"}}, "at_the_top": {"bonds_to_the_slab_Å": {"C1–Si(s)": [1.89], "C1–Ni(s)": [1.93, 1.98], "C3–Ni(s)": [2.08]}, "own_bonds_Å": {"C1–H2": 1.1, "C3–H4": 1.09, "C3–H5": 1.09, "C3–H6": 1.1}, "bader_charge_e": -1.03, "bader_charges_e": {"C1": -0.99, "H2": 0.06, "C3": -0.18, "H4": 0.02, "H5": 0.03, "H6": 0.03}, "work_function_eV": {"clean": 5.01, "with_it": 4.71}, "d_band_centre_of_the_bonded_atoms_when_clean_eV": -1.77, "largest_move_of_a_slab_atom_Å": 1.0, "wavenumbers_cm-1": "308i 127 181 263 371 500 575 663 783 830 942 1135 1379 1394 2917 2988 3022 3071", "structure_Å": "C1 0.00 0.00 1.00; H2 0.10 -0.53 1.96; C3 0.16 1.79 2.16; H4 -0.80 1.49 2.59; H5 0.99 1.53 2.83; H6 0.13 2.87 1.97; Si(s) -1.71 0.16 0.21; Ni(s) 0.84 1.54 0.21; Ni(s) 1.34 -0.90 -0.14"}}, "notes_on_the_results": {"doubts": ["The top moves an atom of the slab by 1.0 Å, so it doesn't simply lie on the face as that was cut."]}, "run_times": ["a search for a fragment's poses with the learned potential PET-MAD (86 atoms): 197 s on 16 vCPUs (AMD EPYC).", "a search for a step's saddles with the learned potential PET-MAD (86 atoms): 1,962 s on 16 vCPUs (Intel Xeon).", "rev-vdW-DF2 search for a saddle and its ends in our DFT code, with the learned potential PET-MAD choosing the steps (86 atoms): 882 s on 16 vCPUs (AMD EPYC).", "rev-vdW-DF2 relaxation of a slab in our DFT code (80 atoms): 40 s on 16 vCPUs (Intel Xeon).", "rev-vdW-DF2 single point on a slab in our DFT code, with a search for lower electronic states, 3 runs (80 to 86 atoms): 25 to 288 s each on 16 vCPUs (AMD EPYC, Intel Xeon).", "r²SCAN+rVV10 single point on a slab in our DFT code, with a search for lower electronic states, 2 runs (80 to 86 atoms): 125 to 243 s each on 16 vCPUs (AMD EPYC, Intel Xeon).", "optB88-vdW single point on a slab in our DFT code, with a search for lower electronic states, 2 runs (80 to 86 atoms): 48 to 67 s each on 16 vCPUs (Intel Xeon).", "RPBE single point on a slab in our DFT code, with a search for lower electronic states, 2 runs (80 to 86 atoms): 28 to 107 s each on 16 vCPUs (AMD EPYC, Intel Xeon).", "searches for saddles and their ends with a learned potential, and not DFT (86 atoms): 21 s on one shared H100.", "rev-vdW-DF2 force constants of an adsorbate by finite differences in our DFT code (86 atoms): 497 s on 16 vCPUs (AMD EPYC)."]}